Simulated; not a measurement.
{"formula": "AlPS4", "space_group": "P2_1/c", "property": "relaxed structure and formation energy", "method": {"name": "r²SCAN+rVV10", "program": "dft", "known_error": "On layered crystals in our tests, it missed measured formation enthalpies by 0.08 eV per atom and volumes by 1.9% on average. Its competing phases and elements may have used any of our builds. Put on one zero, their energies agreed within 0.13 meV per atom in nine of ten, but about one magnetic run in fifty ended in another state."}, "notes": ["A learned potential took the relaxation's first steps, and DFT finished it. No distortion of lower symmetry was looked for, except any that an order of spins or orbitals brings, so the crystal may be unstable against one.", "The hull is built from a list of measured and predicted phases of these elements, in the same method. Most of those were relaxed by a learned potential and then loosely by DFT, which in a few left the potential's cell as it was.", "A label such as S1 counts that element's sites, in the structure's order.", "The formation energy is relative to fcc Al, black P (measured enthalpies usually start from red P or else from white P, which lies higher) and orthorhombic S₈.", "The gap in r²SCAN+rVV10 is typically 20 to 30% too narrow, by our tests."], "values": {"formation_energy_eV_per_atom": -0.689, "energy_above_hull_meV_per_atom": 0, "cohesive_energy_eV_per_atom": 3.95, "band_gap_eV": 2.69, "gap_is_direct": false, "least_direct_gap_eV": 2.71, "density_g_per_cm3": 2.23, "volume_Å3_per_atom": 23.13, "magnetic_order": "none", "dimensions_of_bonding": 2, "is_polar": false, "nearest_neighbours_Å": {"P–S": 2.05, "Al–S": 2.26}, "neighbours": {"Al": "4 S (3 at 2.26 and 1 at 2.27 Å) [AlS₄ tetrahedron, angles 91 to 121°]", "P": "4 S (1 at 2.05 and 3 at 2.06 Å)", "S1": "1 P at 2.06 Å and 1 Al at 2.27 Å (P–S–Al 82°)", "S2": "1 P at 2.06 Å and 1 Al at 2.26 Å (P–S–Al 105°)", "S3": "1 P at 2.05 Å and 1 Al at 2.26 Å (P–S–Al 82°)", "S4": "1 P at 2.06 Å and 1 Al at 2.26 Å (P–S–Al 103°)"}, "lowest_mixture_of_other_formulas": [{"formula": "Al2P4S13", "space_group": "P-1", "share_of_atoms": 0.792, "formation_energy_eV_per_atom": -0.515, "structure_is_by_analogy": true}, {"formula": "Al2S3", "space_group": "I4_1/amd", "share_of_atoms": 0.208, "formation_energy_eV_per_atom": -1.26, "structure_is_from": "the Materials Project"}], "energy_above_that_mixture_meV_per_atom": -19}, "measured": ["Measured on AlPS4 (P222): volume 23.99 Å³/atom (diffraction)."], "structure": {"cell": {"a": 8.266, "b": 7.828, "c": 11.798, "beta": 133.36}, "sites": [["Al", "4e", 0.12, 0.032, 0.3854], ["P", "4e", 0.1389, 0.24, 0.6504], ["S", "4e", 0.2009, 0.7321, 0.9916], ["S", "4e", 0.2423, 0.2319, 0.0352], ["S", "4e", 0.2498, 0.0187, 0.7778], ["S", "4e", 0.2755, 0.0424, 0.2855]], "relaxed_in": "r²SCAN+rVV10", "before_relaxation": {"source": "a guess, made by putting other elements into another crystal's structure, and relaxing or resizing it with learned potentials", "space_group": "P2_1/c", "cell": {"a": 8.463, "b": 8.072, "c": 11.919, "beta": 131.94}, "sites": [["Al", "4e", 0.1038, 0.0393, 0.3756], ["P", "4e", 0.1334, 0.2314, 0.6497], ["S", "4e", 0.1902, 0.7171, 0.9806], ["S", "4e", 0.2252, 0.2371, 0.0294], ["S", "4e", 0.2476, 0.0176, 0.7757], ["S", "4e", 0.2612, 0.0577, 0.2798]]}}, "notes_on_the_results": {"notes": ["Through its 4 S, Al shares an edge with 1 P, and corners with 2 P. Through its 4 S, P shares an edge with 1 Al, and corners with 2 Al.", "The strongest bonds, judged by their lengths, form layers, and the shortest contact between those is S–S at 3.50 Å.", "Another structure of this formula, one from the Materials Project in space group P-42c, lies 2 meV per atom above the crystal, which counts as a tie, and its volume is about 4% larger.", "No moments survive from a start with parallel spins.", "The band gap is indirect, from the zone-boundary point k = (0.5, 0, 0) to a point near k = (0.17, 0, 0.09). The least direct gap lies at a point near k = (0.24, 0, 0.06). Here k is in the reciprocal axes of the conventional cell."]}, "run_times": {"relaxation_and_ground_state": ["The learned potential PET-MAD, first guess at the structure, which DFT may not use (24 atoms): 15 s on 4 vCPUs (AMD EPYC).", "r²SCAN+rVV10 single point (24 atoms, 3×3×3 k-mesh, spin-polarised): 9 s on 16 vCPUs (AMD EPYC).", "r²SCAN+rVV10 relaxation, 2 runs (24 atoms): 17 s (90 k-points, 2 steps) and 22 s (3×3×3 k-mesh, 9 steps) on 16 vCPUs (AMD EPYC).", "r²SCAN+rVV10 single point with band energies, 3 runs (24 atoms, 3×3×3 k-mesh): from 9 s (bands at 10 k-points) to 16 s (bands at 55 k-points) on 16 vCPUs (AMD EPYC), summing to 37 s.", "Together these used 24 vCPU-minutes."]}}